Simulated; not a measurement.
{"formula": "La2IrPd3Ga4", "space_group": "P-4m2", "property": "surface energy and work function", "of": {"face": "(0 0 1)", "terminations": ["La, with Ga at 1.26 Å beneath it as cut", "Pd, with 2 Ga at 1.33 Å beneath it as cut"]}, "method": {"name": "r²SCAN on a slab", "program": "dft", "known_error": "In our r²SCAN tests, work functions were 0.2 eV too low on average and up to 0.7 (37 faces of 16 crystals), and five elements' mean surface energies within 21% of measurement; compounds' are untested."}, "notes": ["The surface stress is rough: in our test on one face of a metal, it went from 0.8 to 1.9 N/m with the mesh and the thickness.", "The cut breaks 21.2 La–Ga (3.38 Å), 21.2 La–Pd (3.32 Å) and 5.3 Pd–Ga (2.52 Å) bonds per nm², for the two new faces together.", "The slab's two sides differ, so its energy and stress are their means, and any pair of numbers is in the order of the terminations.", "The slab is bare and stoichiometric. A learned potential (PET-OMat) chose its cut and starting positions, from which r²SCAN relaxed it, with its middle held. A reconstruction may have been missed, and no other thickness was tried.", "The values leave out spin–orbit coupling."], "values": {"mean_surface_energy_J_per_m2": 1.35, "work_function_eV": [2.03, 4.2], "mean_tensile_surface_stress_averaged_over_directions_N_per_m": 0.7, "outer_atoms_move_out_from_slab_middle_A": [{"La": -0.33}, {"Pd": -0.1}]}, "structure": {"cell": {"a": 4.344, "c": 10.249}, "sites": [["La", "2g", 0, 0.5, 0.2472], ["Ir", "1a", 0, 0, 0], ["Pd", "1b", 0.5, 0.5, 0], ["Pd", "2g", 0, 0.5, 0.63], ["Ga", "1c", 0.5, 0.5, 0.5], ["Ga", "1d", 0, 0, 0.5], ["Ga", "2g", 0, 0.5, 0.8758]], "relaxed_in": "r²SCAN", "starting_structure": "a calculated one from the Alexandria database", "slab": {"atoms": 20, "thickness_A": 20.5, "surface_cell": {"a": 4.34, "b": 4.34, "gamma": 90.0}}}, "ground_state": {"method": "r²SCAN", "program": "dft", "energy_above_hull_meV_per_atom": 3, "magnetic_order": "none"}, "notes_on_the_results": {"notes": ["Another cut of this face gives 1.35 J/m², as the mean of its two sides."]}, "run_times": {"this_property": ["The learned potential PET-OMat, first guess at the structure, which DFT may not use (10 atoms): 11 s on 4 vCPUs (Intel Xeon).", "The learned potential PET-OMat, screening and relaxations of candidate slabs, 3 runs (at most 112 atoms): from 26 s (1 face) to 4.9 min (13 faces) on 16 vCPUs, summing to 6.1 min.", "r²SCAN relaxation in a fixed cell, 4 runs (cell with vacuum): from 43 s (20 atoms, 81 k-points, 6 steps) to 4.4 min (40 atoms, 24 k-points, 6 steps) on 16 vCPUs (Intel Xeon), summing to 8.2 min.", "r²SCAN single point, 7 runs: from 22 s (10 atoms, 1,183 k-points) to 2.2 min (10 atoms, 1,125 k-points) on 16 vCPUs (Intel Xeon), summing to 7.8 min.", "Together these used 5.9 vCPU-hours.", "These runs were for 4 cuts of its faces together."]}}